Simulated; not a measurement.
{"formula": "Cs3NaV2Br9", "space_group": "C2/m", "property": "relaxed structure and formation energy", "method": {"name": "r²SCAN+U+rVV10 (U = 1 eV on V)", "program": "dft", "known_error": "On oxides and halides with a U in our tests, it missed measured formation enthalpies by 0.03 eV per atom and volumes by 2% on average. Its competing phases and elements may have used any of our builds. Put on one zero, their energies agreed within 0.13 meV per atom in nine of ten, but about one magnetic run in fifty ended in another state."}, "notes": ["A learned potential took the relaxation's first steps, and DFT finished it. No distortion of lower symmetry was looked for, except any that an order of spins or orbitals brings, so the crystal may be unstable against one.", "The hull is built from a list of measured and predicted phases of these elements, in the same method. Most of those were relaxed by a learned potential and then loosely by DFT, which in a few left the potential's cell as it was.", "The energies of the metals with a U, and of O₂, F₂ and Cl₂, each have a shift that is fitted to measured formation enthalpies.", "A label such as Cs1 counts that element's sites, in the structure's order.", "The formation energy is relative to bcc Cs, bcc Na, V's fitted energy and solid Br₂.", "Our list of phases has no other structure of this formula, so none was compared.", "Its gap is called direct or indirect in the zone of the magnetic cell, which is twice as large as the crystal's primitive cell and folds its bands.", "In our tests on five chlorides and bromides, the gap in r²SCAN with a U was up to 1.5 eV too narrow.", "r²SCAN+U+rVV10 can choose the wrong magnetic order, or give one to a crystal that really has none.", "With a U, an order of the d orbitals can distort a crystal far more than it really does."], "caution": "Some of these results are doubtful; see the notes after them.", "values": {"formation_energy_eV_per_atom": -1.601, "energy_above_hull_meV_per_atom": 41, "band_gap_eV": 0.1, "gap_is_direct": true, "least_direct_gap_eV": 0.1, "density_g_per_cm3": 4.43, "volume_Å3_per_atom": 31.03, "magnetic_order": "antiferromagnetic", "kind_of_order_is_decided_in_this_method": true, "net_moment_μB_per_formula_unit": 0.0, "dimensions_of_bonding": 3, "is_polar": false, "nearest_neighbours_Å": {"V–Br": 2.53, "Na–Br": 2.83, "Cs–Br": 3.75}, "neighbours": {"Cs1": "12 Br (6 at 3.75, 4 at 3.78 and 2 at 3.81 Å) [CsBr₁₂ cuboctahedron]", "Cs2": "12 Br at 3.78 to 3.87 Å [CsBr₁₂ cuboctahedron]", "Na": "6 Br (2 at 2.83 and 4 at 2.85 Å) [NaBr₆ octahedron]", "V": "6 Br at 2.53 to 2.70 Å [VBr₆ octahedron]", "Br1 and Br2": "2 V at 2.64 to 2.70 Å (180° apart) and 4 Cs at 3.78 to 3.87 Å", "Br3 and Br4": "1 V at 2.53 to 2.55 Å, 1 Na at 2.83 to 2.85 Å and 4 Cs at 3.75 to 3.84 Å"}, "lowest_mixture_of_other_formulas": [{"formula": "Cs3V2Br9", "space_group": "P6_3/mmc", "share_of_atoms": 0.467, "formation_energy_eV_per_atom": -1.555, "structure_is_by_analogy": true}, {"formula": "CsVBr3", "space_group": "P6_3/mmc", "share_of_atoms": 0.333, "formation_energy_eV_per_atom": -1.617, "structure_is_from": "the Materials Project"}, {"formula": "NaBr", "space_group": "Fm-3m", "share_of_atoms": 0.133, "formation_energy_eV_per_atom": -1.8, "structure_is_from": "the Materials Project"}, {"formula": "CsBr", "space_group": "Pm-3m", "share_of_atoms": 0.067, "formation_energy_eV_per_atom": -2.06, "structure_is_from": "the Materials Project"}], "energy_above_that_mixture_meV_per_atom": 41}, "structure": {"cell": {"a": 13.07, "b": 7.619, "c": 9.347, "beta": 90.5}, "sites": [["Cs", "2a", 0, 0, 0], ["Cs", "4i", 0.3328, 0, 0.3395], ["Na", "2c", 0, 0, 0.5], ["V", "4i", 0.335, 0, 0.8352], ["Br", "2b", 0, 0.5, 0], ["Br", "4e", 0.25, 0.25, 0], ["Br", "4i", 0.1742, 0, 0.6828], ["Br", "8j", 0.0866, 0.2606, 0.3193]], "relaxed_in": "r²SCAN+U+rVV10 (U = 1 eV on V)", "before_relaxation": {"source": "a calculated one from the Alexandria database", "space_group": "P-3m1", "cell": {"a": 7.721, "c": 9.547}, "sites": [["Cs", "1a", 0, 0, 0], ["Cs", "2d", "1/3", "2/3", 0.3375], ["Na", "1b", 0, 0, 0.5], ["V", "2d", "1/3", "2/3", 0.8374], ["Br", "3e", 0.5, 0, 0], ["Br", "6i", 0.1764, 0.8236, 0.6854]]}}, "notes_on_the_results": {"notes": ["The crystal's relaxation began in space group P-3m1 with 15 atoms in the primitive cell, and didn't keep that symmetry.", "Through its 6 Br, Na shares corners with 6 V. Through its 6 Br, V shares corners with 3 Na and 3 V (V–Br–V 180°). That count leaves out Cs.", "Occupations of the d shells' natural orbitals, out of 1 for each spin, with U = 1 eV on V: V, majority 0.99 × 2, 0.59, 0.23, 0.22 and minority 0.17, 0.16, 0.06, 0.05 × 2.", "The electrons with a U may settle in several states, and this is the lowest that a search found in this cell. The orbitals with a U have less symmetry than the starting structure, and the atoms were free to follow."]}, "run_times": {"relaxation_and_ground_state": ["The learned potential PET-OMat, first guess at the structure, which DFT may not use (15 atoms): 7 s on 4 vCPUs (AMD EPYC).", "r²SCAN+U+rVV10 single point, 4 runs (15 atoms): from 22 s (72 k-points, light settings) to 32 s (18 k-points, spin-polarised) on 4 vCPUs (Intel Xeon), summing to 1.8 min.", "r²SCAN+U+rVV10 single point, 18 runs (spin-polarised): from 6 s (15 atoms, 48 k-points, light settings) to 3.0 min (30 atoms, 144 k-points) on 16 vCPUs, summing to 9.2 min.", "r²SCAN+U+rVV10 search for the lowest filling of the orbitals, 2 runs (spin-polarised, light settings): 1.9 min (30 atoms, 4 k-points) and 5.3 min (15 atoms, 9 k-points) on 4 vCPUs.", "r²SCAN+U+rVV10 relaxation, 3 runs (spin-polarised): from 30 s (15 atoms, 100 k-points, 5 steps) to 1.8 min (30 atoms, 45 k-points, 5 steps) on 16 vCPUs (Intel Xeon), summing to 3.3 min.", "r²SCAN+U+rVV10 single point with band energies, 2 runs (30 atoms, 144 k-points, spin-polarised): 2.2 min (bands at 31 k-points) and 2.3 min (bands at 75 k-points) on 16 vCPUs (Intel Xeon).", "Together these used 5.1 vCPU-hours."]}}